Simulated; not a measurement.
{"formula": "ZrTi2Al2", "space_group": "P4/mbm", "property": "altermagnetism and spin splitting", "method": {"name": "r²SCAN", "program": "dft", "known_error": "Its classing of a given order agreed with a second analysis for all 137 antiferromagnets in our tests, so it is as sure as the calculated order and structure."}, "notes": ["In the calculated order, spins are opposed in all of the Ti–Ti pairs at 3.21 Å and in none at 3.71 Å. The real crystal's pattern can be another.", "The remaining notes are on the crystal's structure and ground state.", "r²SCAN can give a metal moments that are too large, or that the real one lacks, and can choose the wrong order."], "structure": {"cell": {"a": 7.496, "c": 3.207}, "sites": [["Zr", "2a", 0, 0, 0], ["Ti", "4h", 0.1751, 0.6751, 0.5], ["Al", "4g", 0.3783, 0.8783, 0]], "relaxed_in": "r²SCAN", "starting_structure": "a calculated one from the Alexandria database"}, "values": {"is_altermagnet": false, "largest_spin_moment_within_a_sphere_μB": 0.87}, "ground_state": {"method": "r²SCAN", "program": "dft", "energy_above_hull_meV_per_atom": 60, "magnetic_order": "antiferromagnetic"}, "notes_on_the_results": {"notes": ["It isn't an altermagnet, since a translation takes one spin's atoms to the other's, which makes the two spins' bands the same at every k-point. None of the orders that were searched is one."]}}